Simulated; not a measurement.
{"formula": "Sc4GeS2", "space_group": "Cmcm", "property": "dilute substitutional solute", "of": {"solute": "Ga"}, "method": {"name": "r²SCAN supercell, relaxed in a fixed cell and corrected for its strain", "program": "dft", "known_error": "In pure non-magnetic metals, plain r²SCAN missed 22 measured heats of solution by 0.13 eV on average and up to 0.5, 32 changes of volume by 0.6 Å³ and up to 3.8, with transition metals' the worst, and 18 bindings with a vacancy by 0.07 eV and up to 0.2, and all three heats at saturation were 0.3 to 0.7 eV too high; no compound was checked."}, "notes": ["One atom of Ga took the place of one of Ge or S or Sc in a supercell of 70 atoms that repeats every 11.1 Å, and the atoms were relaxed in the fixed cell. Each of five unlike sites was calculated.", "An element's sites are numbered in the order in which the structure lists them."], "structure": {"cell": {"a": 3.733, "b": 11.962, "c": 12.177}, "sites": [["Sc", "4a", 0, 0, 0], ["Sc", "4c", 0, 0.4458, 0.25], ["Sc", "8f", 0, 0.2715, 0.6231], ["Ge", "4c", 0, 0.1085, 0.25], ["S", "8f", 0, 0.3647, 0.0605]], "relaxed_in": "r²SCAN", "starting_structure": "a calculated one from the Alexandria database"}, "values": {"replaces": "Ge", "heat_of_solution_from_its_element_eV": -1.67, "chemical_potential_of_the_replaced_atom_for_that_heat_from_its_element_eV": -2.45, "heat_of_solution_at_saturation_eV": 0.08, "change_of_volume_Å3_per_solute_atom": 1.4}, "ground_state": {"method": "r²SCAN", "program": "dft", "energy_above_hull_meV_per_atom": 27, "magnetic_order": "none"}, "notes_on_the_results": {"notes": ["Its heat of solution on Ge is −1.67 eV, counted from α-Ga (space group Cmce), so dissolving it gives off heat. By these energies the host lies above a mixture of other phases, and so can't grow in equilibrium. The conditions that those would set stand in for its growth, with a chemical potential, counted from the element at 0 K, of −2.45 eV for Ge. The heat would be −0.47 eV on S, 2.39 eV on Sc3, 2.74 eV on Sc2 and 3.16 eV on Sc1. At saturation the heat on Ge is 0.08 eV, with chemical potentials, counted from the elements at 0 K, of −1.75 eV for Ga and −2.45 eV for Ge, in equilibrium with elemental Sc, solid Sc₅Ge₃ from the Materials Project, solid ScS (structure by analogy) and solid Sc₆GaS₄ from Alexandria. That heat depends on how stable solid ScS and solid Sc₆GaS₄ really are, for which only a predicted structure was used. The higher the heat at saturation, the less dissolves. The host lies 27 meV per atom above its competing phases of other formulas, and is taken as level with them for the chemical potentials, which is a convention: setting them by the host and some of those phases could move a heat by many times that much.", "With the Ga on Ge, relaxing moves the nearest atoms: 6 Sc by 0.01 Å outwards. The Ga ends 0.03 Å off the site, and as nearest neighbours has 6 Sc at 2.72 to 2.81 Å. By the cell's stress and the host's bulk modulus, each atom of Ga would swell the crystal by 1.4 Å³, or 7% of a mean atom's volume. This state has no moments, and no run started with one on the solute.", "On S the Ga would change the volume by +9.3 Å³, and has 6 Sc at 2.59 to 2.64 Å. On Sc3 it would change the volume by +2.1 Å³, ends 0.56 Å off the site, and has 3 S at 2.56 to 3.02 Å, 2 Ge at 2.60 Å and 1 Sc at 2.65 Å. On Sc2 it would change the volume by +0.0 Å³, and has 2 S at 2.58 Å and 2 Ge at 2.74 Å. On Sc1 it would change the volume by +9.8 Å³, and has 4 S at 2.69 Å.", "No site between the atoms was calculated. Each cell was relaxed again after the Ga had been pushed 0.3 Å off its place, so that no symmetry could hold it. That gained no more than 0.02 eV. A lower form may still have been missed. Zero-point motion and the entropy of vibrations are left out."]}, "run_times": {"this_property": ["Choice of a supercell: 2 s on 16 vCPUs (AMD EPYC).", "r²SCAN single point (14 atoms, 640 k-points): 31 s on 4 vCPUs (AMD EPYC 9R45).", "r²SCAN single point, 14 runs: from 13 s (14 atoms, 640 k-points) to 16 min (70 atoms, 128 k-points, spin-polarised) on 16 vCPUs, summing to 54 min.", "r²SCAN relaxation in a fixed cell, 16 runs (70 atoms, 16 k-points): from 27 s (4 steps) to 7.8 min (spin-polarised, 6 steps) on 16 vCPUs, summing to 28 min.", "Together these used 22 vCPU-hours.", "Its runs, timed or not, include those on the perfect crystal, but not any shared ones behind its elements' energies and its competing phases."]}}